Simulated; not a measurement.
{"formula": "HgCd3S4", "space_group": "P-43m", "property": "spin–orbit splittings at the band edges", "method": {"name": "r²SCAN with spin–orbit coupling", "program": "dft", "known_error": "In our tests on 11 semiconductors with no atom heavier than tellurium, r²SCAN's split-off energies were typically 5% under the measured ones (in Carrier and Wei, arXiv:cond-mat/0403409), while its gaps are usually too narrow, and its spin splittings have had only one test against measurement (Sakano et al., arXiv:1205.3005)."}, "notes": ["The bands, and so the gap, were made self-consistent with spin–orbit coupling, with no atom moved.", "Coordinates of k are in the reciprocal axes of the conventional cell.", "The remaining notes are on the crystal's structure and ground state.", "Without spin–orbit coupling, a narrow gap in r²SCAN+rVV10 of a compound of Sb, Te, Hg or Tl can be too wide as well as too narrow."], "values": {"r²SCAN_gap_without_the_coupling_eV": 1.09, "r²SCAN_gap_with_the_coupling_eV": 1.08, "valence_top_at": "near k = (0.02, 0.02, 0)", "conduction_bottom_at": "Γ", "valence_split_off_energy_eV": 0.006, "valence_spin_splitting_meV": 8, "conduction_spin_splitting_meV": 0, "conduction_spin_splitting_coefficient_α_eV_Å": "under 0.05"}, "structure": {"cell": {"a": 5.862}, "sites": [["Hg", "1a", 0, 0, 0], ["Cd", "3c", 0, 0.5, 0.5], ["S", "4e", 0.2518, 0.2518, 0.2518]], "relaxed_in": "r²SCAN+rVV10", "starting_structure": "a calculated one from the Alexandria database"}, "ground_state": {"method": "r²SCAN+rVV10", "program": "dft", "energy_above_hull_meV_per_atom": 15, "magnetic_order": "none"}, "notes_on_the_results": {"notes": ["Without the coupling, the valence edge at Γ is a threefold level. With it, the edge there is fourfold, counting spins, and a twofold level lies 6.5 meV lower, which is the split-off energy.", "Without the coupling, the conduction edge isn't a threefold level that lies clear of the other bands, so it gets no split-off energy.", "Spins at the valence edge: the next level's spin isn't opposed to the edge's. The edge and the nearest level with an opposed spin lie 7.8 meV apart. The edge lies 0.032 Å⁻¹ from Γ, where time reversal makes them meet, and 1.4 meV higher than the band there. At Γ the level is fourfold, or nearly, so no one Rashba coefficient describes it. In the directions that were tried, a step of 0.004 Å⁻¹ parts the two levels nearest the gap as an α of up to 0.08 eV Å would, which doesn't count.", "Spins at the conduction edge: the band's two branches lie within 1 meV of each other. Near Γ they have no splitting that is linear in k, or one with a coefficient under 0.05 eV Å."]}, "run_times": {"this_property": ["r²SCAN single point, 2 runs (8 atoms): 8 s (54 k-points) and 11 s (256 k-points) on 4 vCPUs (Intel Xeon).", "r²SCAN single point with band energies, 2 runs (8 atoms, 54 k-points): 4 s (bands at 2 k-points) and 7 s (bands at 19 k-points) on 4 vCPUs (AMD EPYC).", "r²SCAN+SOC single point with band energies (8 atoms, 54 k-points, with a search for the band edges): 32 s on 16 vCPUs (AMD EPYC).", "Together these used 11 vCPU-minutes."]}}